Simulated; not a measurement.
{"formula": "Mg0.233Zn0.767SiAs2", "space_group": "I-42d", "property": "random alloy", "of": {"alloy": "Mg1-xZnxSiAs2", "x": 0.767}, "method": {"name": "r²SCAN on a special quasirandom cell of 120 atoms, at 0 K and without the entropy of mixing; the gap is HSE06's without spin–orbit coupling, self-consistent on one k-point, plus what a dense mesh adds in the end members, and with degenerate band edges averaged", "program": "The DFT code, and icet 4.0 for the arrangement", "known_error": "In our tests on 14 alloys of tetrahedral semiconductors, the gap (with spin–orbit coupling, where that was calculated) was on average 0.2 eV narrower than the measured one (mostly at low temperature); outside the nitrides the bowing was on average 0.1 eV off, and usually too small; and six alloys' interaction parameters lay on average 0.03 eV from those fitted to phase diagrams, usually above."}, "notes": ["A point with no name holds a band edge of an end member, and in the alloy may lie on a valley's slope.", "The gap with spin–orbit coupling is HSE06's, less the 0.05 eV that the coupling takes from the end members' gaps in r²SCAN, in proportion.", "The distances are means over each shared site's 4 nearest atoms.", "The formation energy is relative to hcp Mg, hcp Zn, diamond Si and black As (not its usual form).", "Coordinates of k are in the reciprocal axes of the conventional cell."], "values": {"band_gap_eV": 1.79, "band_gap_with_spin_orbit_eV": 1.74, "gap_type": "direct", "valence_top_at": "Γ", "conduction_bottom_at": "Γ", "gaps_to_the_conduction_edge_at_other_points_eV": {"near k = (0.07, 0, 1)": 1.95, "zone-boundary point k = (0.5, 0.5, 0)": 2.09}, "bowing_at_this_x_eV": -0.07, "end_members_gaps_in_this_structure_eV": {"MgSiAs2": 1.81, "ZnSiAs2": 1.77}, "mixing_energy_meV_per_atom": 6.6, "interaction_parameter_eV_per_shared_site": 0.148, "formation_energy_eV_per_atom": -0.306, "density_g_per_cm3": 4.43, "volume_Å3_per_atom": 21.91, "volume_above_vegards_law_percent": 0.0, "mean_nearest_neighbour_distances_Å": {"Mg–As": 2.57, "Zn–As": 2.46}}, "structure": {"cell": {"a": 5.666, "c": 10.923}, "sites": [[{"Mg": 0.233, "Zn": 0.767}, "4a", 0, 0, 0], ["Si", "4b", 0, 0, 0.5], ["As", "8d", 0.2683, 0.25, 0.125]], "relaxed_in": "r²SCAN", "starting_structure": "one between the relaxed MgSiAs2 and ZnSiAs2, both begun in the structure of MgSiAs2, which is a calculated one from the Materials Project"}, "ground_state": {"method": "r²SCAN", "program": "dft", "energy_above_hull_meV_per_atom": 7}, "notes_on_the_results": {"notes": ["The structure is the supercell's average, in MgSiAs2's symmetry, and the atoms lie up to 0.12 Å from its sites. A learned potential took the relaxation's first steps, and DFT finished it."]}, "run_times": {"this_property": ["r²SCAN single point, 2 runs (8 atoms): 6 s (200 k-points) and 8 s (75 k-points, spin-polarised) on 4 vCPUs (AMD EPYC 9R45).", "r²SCAN relaxation (8 atoms, 75 k-points, 5 steps): 16 s on 4 vCPUs (Intel Xeon Platinum 8488C).", "r²SCAN single point with band energies, 2 runs (8 atoms, 75 k-points): 8 s (bands at 11 k-points) and 12 s (bands at 38 k-points) on 4 vCPUs (Intel Xeon 6975P-C).", "The learned potential PET-MAD, first guess at the structure, which DFT may not use (8 atoms): 13 s on 4 vCPUs (Intel Xeon).", "r²SCAN single point, 4 runs (8 atoms): from 6 s (245 k-points) to 11 s (120 k-points) on 4 vCPUs (AMD EPYC), summing to 34 s.", "r²SCAN relaxation (8 atoms, 75 k-points, 5 steps): 7 s on 4 vCPUs (AMD EPYC).", "r²SCAN relaxation (120 atoms, 2×2×2 k-mesh, 4 steps): 4.3 min on 16 vCPUs (Intel Xeon).", "r²SCAN single point with band energies, 4 runs (8 atoms): from 4 s (15 k-points, bands at 4 k-points) to 7 s (75 k-points, bands at 38 k-points) on 4 vCPUs (AMD EPYC), summing to 20 s.", "r²SCAN single point with band energies (120 atoms, 1 k-point, bands at 7 k-points): 2.1 min on 16 vCPUs (Intel Xeon).", "The learned potential PET-MAD, relaxations of the shaken end members, with the choice of their supercell (120 atoms): 59 s on 4 vCPUs (AMD EPYC).", "HSE06 single point with band energies, 4 runs (8 atoms, bands at 4 k-points): from 11 s (75 k-points) to 28 s (5×5×5 k-mesh) on 16 vCPUs, summing to 76 s.", "icet and the learned potential PET-MAD, search for a special quasirandom structure, and its relaxation to start DFT from (120 atoms): 60 s on 4 vCPUs (Intel Xeon).", "r²SCAN+SOC single point with band energies, 2 runs (8 atoms, 15 k-points, bands at 4 k-points): 11 s each on 4 vCPUs (AMD EPYC).", "HSE06 single point with unfolded bands (120 atoms, 1 k-point, bands at 3 k-points): 41 min on 32 vCPUs (Intel Xeon).", "Together these used 24 vCPU-hours.", "Its runs, timed or not, include those on its pure end members."]}}